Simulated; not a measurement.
{"formula": "Na3BaSr2BiSb2", "space_group": "Amm2", "property": "effective masses", "method": {"name": "r²SCAN+rVV10 without spin–orbit coupling or phonons, as the bare bands' conductivity masses, averaged over each edge's carriers at 300 K", "program": "The DFT code and BoltzTraP2 26.3.1", "known_error": "Without spin–orbit coupling, masses in compounds of Tl, Pb, Bi, Po or At can be far off, and in our tests on two lead chalcogenides were about four times the measured ones or more."}, "notes": ["A carrier's mass is the harmonic mean over directions.", "The distance to the next band is the least at one k-point, among the states within 0.1 eV of the edge.", "Spin–orbit coupling on its heavy atoms can change the masses markedly.", "The remaining notes are on the crystal's structure and ground state.", "Without spin–orbit coupling, the gap in r²SCAN+rVV10 of a compound of Pb, Bi or Po can be far wider than the real one, as it is in PbTe and Bi₂Te₃.", "With spin–orbit coupling a gap in r²SCAN+rVV10 is usually too narrow, so it needn't be nearer the real one than the gap without."], "structure": {"cell": {"a": 4.939, "b": 14.58, "c": 8.256}, "sites": [["Na", "2a", 0, 0, 0], ["Na", "4d", 0, 0.122, 0.3647], ["Ba", "2b", 0.5, 0, 0.6703], ["Sr", "4e", 0.5, 0.2102, 0.0359], ["Bi", "2b", 0.5, 0, 0.2371], ["Sb", "4d", 0, 0.1712, 0.7468]], "relaxed_in": "r²SCAN+rVV10", "starting_structure": "a calculated one from the Open Quantum Materials Database"}, "values": {"electron_mass_mₑ": 0.33, "electron_masses_by_direction_mₑ": {"along a": 0.14, "along c": 0.89, "along b": 1.2}, "electron_density_of_states_mass_mₑ": 0.51, "effective_density_of_conduction_states_at_300_K_per_cm3": 9.1e+18, "conduction_bottom_at": "Γ", "distance_to_the_next_conduction_band_eV": 0.06, "hole_mass_mₑ": 0.54, "hole_masses_by_direction_mₑ": {"along a": 0.23, "along b": 1.6, "along c": 1.9}, "hole_density_of_states_mass_mₑ": 0.75, "effective_density_of_valence_states_at_300_K_per_cm3": 1.6e+19, "valence_top_at": "Γ", "distance_to_the_next_valence_band_eV": 0.07}, "ground_state": {"method": "r²SCAN+rVV10", "program": "dft", "energy_above_hull_meV_per_atom": 3, "magnetic_order": "none"}, "run_times": {"this_property": ["r²SCAN+rVV10 single point with band energies (9 atoms, 32 k-points, bands at 42 k-points): 22 s on 4 vCPUs (AMD EPYC).", "r²SCAN+rVV10 single point with band energies, 5 runs (9 atoms, 32 k-points): from 15 s (bands at 251 k-points) to 23 s (bands at 249 k-points) on 16 vCPUs (AMD EPYC), summing to 97 s.", "BoltzTraP2, band interpolation and Boltzmann transport (9 atoms, 6 bands, 644 irreducible k-points): 17 s on 4 vCPUs (AMD EPYC).", "Together these used 28 vCPU-minutes."]}}